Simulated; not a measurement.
{"formula": "ZnCoTeO6", "space_group": "P-31c", "property": "altermagnetism and spin splitting", "method": {"name": "r²SCAN+U (U = 2.3 eV on Co)", "program": "dft", "known_error": "Its classing of a given order agreed with a second analysis for all 137 antiferromagnets in our tests, so it is as sure as the calculated order and structure."}, "notes": ["These values belong to the calculated collinear order, which may well not be the real one, and another order would have others.", "The values leave out spin–orbit coupling.", "The remaining notes are on the crystal's structure and ground state.", "In our tests on oxides, the gap in r²SCAN with a U missed measured ones by 0.5 eV on average, and was about as often too wide as too narrow.", "r²SCAN+U can choose the wrong magnetic order, or give one to a crystal that really has none."], "structure": {"cell": {"a": 4.941, "c": 8.939}, "sites": [["Zn", "2b", 0, 0, 0], ["Co", "2c", "1/3", "2/3", 0.25], ["Te", "2d", "2/3", "1/3", 0.25], ["O", "12i", 0.0088, 0.3588, 0.135]], "relaxed_in": "r²SCAN+U (U = 2.3 eV on Co)", "starting_structure": "a calculated one from the Alexandria database"}, "values": {"is_altermagnet": false, "largest_spin_moment_within_a_sphere_μB": 0.96}, "ground_state": {"method": "r²SCAN+U", "program": "dft", "energy_above_hull_meV_per_atom": 60, "magnetic_order": "antiferromagnetic"}, "notes_on_the_results": {"notes": ["In the calculated order, spins are opposed in 2/3 of the Co–Co pairs at 4.94 Å and in 1/3 at 5.30 Å. The real crystal's pattern can be another.", "It isn't an altermagnet, since a translation takes one spin's atoms to the other's, which makes the two spins' bands the same at every k-point. None of the orders that were searched is one."]}}